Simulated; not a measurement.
{"formula": "Cs2Pd(N3)4", "space_group": "P2_1/c", "property": "relaxed structure and formation energy", "method": {"name": "r²SCAN", "program": "dft", "known_error": "On compounds other than oxides and halides in our tests, it missed measured formation enthalpies by 0.06 eV per atom and volumes by 1.6% on average. Its competing phases and elements may have used any of our builds. Put on one zero, their energies agreed within 0.13 meV per atom in nine of ten, but about one magnetic run in fifty ended in another state."}, "notes": ["A learned potential took the relaxation's first steps, and DFT finished it. No distortion of lower symmetry was looked for, except any that an order of spins or orbitals brings, so the crystal may be unstable against one.", "The hull is built from a list of measured and predicted phases of these elements, in the same method. Most of those were relaxed by a learned potential and then loosely by DFT, which in a few left the potential's cell as it was.", "In our tests the cohesive energies of 22 transition metals missed by 0.4 eV per atom on average, and a compound carries its elements' errors in proportion.", "A label such as N1 counts that element's sites, in the structure's order.", "The formation energy is relative to bcc Cs, fcc Pd (ferromagnetic in r²SCAN, unlike the real metal; the moments lower that metal by about 10 meV per Pd atom) and N₂ molecules.", "Our list of phases has no other structure of this formula, so none was compared.", "r²SCAN makes azides too stable beside N₂. In our tests without dispersion, 11 metal azides all came out below their measured formation enthalpies (Gray and Waddington, 1956, Proc. R. Soc. Lond. A 235, 106), by 0.5 to 1.1 eV for each N₃ group. So an azide can seem stable though the real one would release energy by giving off N₂.", "The gap in r²SCAN is typically 20 to 30% too narrow, by our tests."], "structure": {"cell": {"a": 7.158, "b": 7.331, "c": 11, "beta": 104.83}, "sites": [["Cs", "4e", 0.2901, 0.161, 0.3184], ["Pd", "2a", 0, 0, 0], ["N", "4e", 0.1336, 0.5731, 0.3649], ["N", "4e", 0.1585, 0.6794, 0.6265], ["N", "4e", 0.1928, 0.6685, 0.0993], ["N", "4e", 0.2343, 0.5198, 0.0825], ["N", "4e", 0.2935, 0.6348, 0.3887], ["N", "4e", 0.4471, 0.6945, 0.4025]], "relaxed_in": "r²SCAN", "before_relaxation": {"source": "a calculated one from the Open Quantum Materials Database", "space_group": "P2_1/c", "cell": {"a": 6.995, "b": 7.107, "c": 10.907, "beta": 104.89}, "sites": [["Cs", "4e", 0.2908, 0.1604, 0.3197], ["Pd", "2a", 0, 0, 0], ["N", "4e", 0.1303, 0.5842, 0.3626], ["N", "4e", 0.1664, 0.68, 0.6307], ["N", "4e", 0.1937, 0.6596, 0.1033], ["N", "4e", 0.2298, 0.5021, 0.0865], ["N", "4e", 0.2988, 0.6398, 0.388], ["N", "4e", 0.461, 0.6948, 0.4028]]}}, "values": {"formation_energy_eV_per_atom": 0.176, "energy_above_hull_meV_per_atom": 285, "cohesive_energy_eV_per_atom": 4.02, "band_gap_eV": 1.91, "gap_is_direct": true, "least_direct_gap_eV": 1.91, "density_g_per_cm3": 3.22, "volume_Å3_per_atom": 18.6, "magnetic_order": "none", "dimensions_of_bonding": 3, "is_polar": false, "nearest_neighbours_Å": {"N–N": 1.16, "Pd–N": 2.03, "Cs–N": 3.25}, "neighbours": {"Cs": "12 N at 3.25 to 3.64 Å [1 more N at 3.79 Å]", "Pd": "4 N (2 at 2.03 and 2 at 2.04 Å) [PdN₄ square]", "N1 and N2": "1 N at 1.20 Å, 1 Pd at 2.03 to 2.04 Å (N–N–Pd 123°) and 2 Cs at 3.25 to 3.61 Å", "N3 and N5": "2 N at 1.16 to 1.20 Å (175° apart) and 1 Cs at 3.56 to 3.58 Å", "N4 and N6": "1 N at 1.16 Å and 3 Cs at 3.31 to 3.64 Å"}, "shortest_distances_of_other_pairs_Å": {"Cs–Pd": 3.77}, "lowest_mixture_of_other_formulas": [{"formula": "CsN3", "space_group": "I4/mcm", "share_of_atoms": 0.533, "formation_energy_eV_per_atom": -0.192, "structure_is_from": "the Materials Project"}, {"formula": "N2", "space_group": "Pa-3", "share_of_atoms": 0.4, "formation_energy_eV_per_atom": -0.016, "structure_is_from": "the Materials Project"}, {"formula": "Pd", "share_of_atoms": 0.067}], "energy_above_that_mixture_meV_per_atom": 285}, "notes_on_the_results": {"notes": ["No moments survive from a start with parallel spins.", "The band gap is direct, at the zone-boundary point k = (0.5, 0, 0). Here k is in the reciprocal axes of the conventional cell."]}, "run_times": {"relaxation_and_ground_state": ["The learned potential PET-MAD, first guess at the structure, which DFT may not use (30 atoms): 12 s on 4 vCPUs (AMD EPYC).", "r²SCAN single point, 2 runs (30 atoms): 12 s (24 k-points, spin-polarised) and 14 s (72 k-points) on 16 vCPUs (AMD EPYC).", "r²SCAN relaxation (30 atoms, 24 k-points, 7 steps): 16 s on 16 vCPUs (AMD EPYC).", "r²SCAN single point with band energies, 3 runs (30 atoms, 24 k-points): from 9 s (bands at 11 k-points) to 22 s (bands at 68 k-points) on 16 vCPUs (AMD EPYC), summing to 44 s.", "Together these used 24 vCPU-minutes."]}}